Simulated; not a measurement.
{"formula": "InPO4", "space_group": "Cmcm", "property": "point defect", "of": {"defect": "N on O's site", "site": ["O", "8g", 0.239, 0.4666, 0.25]}, "method": {"name": "r²SCAN supercell at one k-point, searched from several starting structures in PBEsol, corrected for its size, and set against HSE06's band edges", "program": "VASP 6.6.1, with our DFT code for the band edges and the permittivity, our DFT code for the search for higher spins, and pydefect 0.10.1 for the correction", "known_error": "Twenty-four acceptors' levels were 0.26 eV from measured ones on average, and mostly too deep; formation energies were 0.5 eV off for Schottky and Frenkel pairs, nearly all in halides, and a like calculation of neutral oxygen vacancies was 0.8 eV off."}, "notes": ["Charges from +1 to −1 were calculated, in a supercell of 96 atoms whose images lie 10.7 Å apart. There, at one mean-value k-point, away from Γ, VASP relaxed nine defect structures with PBEsol, and then, with r²SCAN, the best at each charge that the defect held. A relaxation stops, often at its first step in the second functional, once it is predicted to gain under 4 meV more in the first or 8 meV in the second, and that gain is counted. One that runs out of steps may have up to 50 meV left. The size correction (after Kumagai and Oba) uses a static permittivity of 6.1 to 11.8 by axis. Of two sites it is on the one that is lowest at a charge of −1, by 0.74 eV in PBEsol. Its other charges were started only there, and on another site its levels may differ.", "N₂ and O₂ are taken as no richer than at 1000 K and 1 bar, and all else is at 0 K.", "The remaining notes are on the crystal's structure and ground state.", "The gap in r²SCAN is typically 20 to 30% too narrow, by our tests."], "caution": "Some of these results are doubtful; see the notes after them.", "values": {"host_band_gap_eV": 4.46, "stable_charges": null, "transition_levels": [{"charges": "0/-1", "above_valence_band_eV": 2.33, "below_conduction_band_eV": 2.13}], "formation_energy_with_fermi_level_at_valence_band_top_eV": {"0": 2.36, "-1": 4.69}, "formation_energy_with_fermi_level_in_mid_gap_eV": 2.36, "growth_for_these_energies": {"favours_the_defect": "most", "chemical_potentials_from_elements_at_0_K_eV": {"N": -1.03, "O": -3.19}, "in_equilibrium_with": ["N₂ gas at 1000 K and 1 bar", "solid InP from the Materials Project"]}, "unpaired_electrons": {"0": 1, "-1": 0}, "capture_of_a_carrier": {"charge_before": -1, "captures": "hole", "zero_phonon_line_eV": 2.33, "relaxation_energy_eV": null, "mean_phonon_energy_meV": null, "huang_rhys_factor": null, "classical_barrier_to_nonradiative_capture_eV": null, "emission_peak_if_radiative_eV": null, "emission_width_at_300_K_eV": null}}, "structure": {"cell": {"a": 5.334, "b": 8.029, "c": 6.813}, "sites": [["In", "4a", 0, 0, 0], ["P", "4c", 0, 0.3528, 0.25], ["O", "8f", 0, 0.2537, 0.0609], ["O", "8g", 0.239, 0.4666, 0.25]], "relaxed_in": "r²SCAN", "starting_structure": "a measured one from the Crystallography Open Database"}, "ground_state": {"method": "r²SCAN", "program": "our DFT code", "energy_above_hull_meV_per_atom": 0, "magnetic_order": "none"}, "notes_on_the_results": {"notes": ["Aligned by the mean electrostatic potential, HSE06's valence-band top lies 0.84 eV below r²SCAN's, and its conduction-band bottom 0.30 eV above r²SCAN's, whose gap is 3.32 eV with the supercell's settings. Unless it is said below, a deep level stays put while those edges move, so its depth changes by that edge's shift.", "It isn't known whether the defect can turn positive.", "At a charge of −1, it has 1 P at 1.57 Å and 2 In at 2.08 Å, where O had 1 P at 1.57 Å and 2 In at 2.22 Å. At a charge of 0, with one unpaired electron and 76% of the atoms' spin on one N, it has 1 P at 1.65 Å and 2 In at 2.21 Å, where O had 1 P at 1.57 Å and 2 In at 2.22 Å.", "Where a closed shell's last filled and first empty orbitals lay close in energy and were at least partly localised, our DFT code relaxed it in r²SCAN both without spin and as a triplet. For the charge of +1, where they lay 0.03 eV apart, the triplet lies 0.20 eV higher than the closed shell once the spread carriers have moved with the band edges (0.65 eV lower before). So the spin at +1 is unsure in r²SCAN. No state with opposed spins and no net moment was sought.", "For the charge of +1 the higher spin is passed over only for how its spread carriers are counted. With the true, wider gap the defect might hold them otherwise than in r²SCAN, and that spin might then be the lower. So the energy at a charge of +1 turns on that, and isn't settled. That leaves the list of stable charges unsettled.", "At a charge of −1 the defect can capture a hole from the valence-band top, which frees 2.33 eV. The energy that the atoms then give to phonons is uncertain, since before they move the captured carrier may lie partly in a band, so it isn't given, and nor is what follows from it. Any error in HSE06's gap passes into these energies. The hole is taken from its band's edge, though by this method it first traps itself in this crystal, by 0.65 eV, which would lower the zero-phonon line by as much.", "This method gives each carrier all of its band edge's move from r²SCAN to HSE06, or none of it, though a carrier may really take a part. Carriers that several atoms near the defect share are given none, which may leave the calculated state too low at a charge of +1. So the energy at a charge of +1 turns on that, and isn't settled.", "Only the nearest neighbours are listed, so longer bonds may be left out. HSE06 often makes so wide a gap too narrow, by a few tenths of an eV or, in the widest, by over 2 eV, so levels may lie further from one edge or both than is given, and one just inside the true gap may be missed. The edges' error also passes into the formation energies of charged states, and of those with a shallow or localised carrier.", "With two or more holes, this defect may have a lower structure than the search found, since the atoms around it can then bond or move in more ways than were tried. So the values that this is likeliest to change aren't given, and the others are for the structures that were found."]}, "run_times": {"this_property": ["Our DFT code, r²SCAN single point (12 atoms, 60 k-points): 4 s on 4 vCPUs (AMD EPYC).", "Our DFT code, HSE06 single point with band energies (12 atoms, 48 k-points, bands at 1 k-point): 19 s on 16 vCPUs (AMD EPYC).", "Our DFT code, r²SCAN single point with band energies (12 atoms, 180 k-points, bands at 4 k-points): 6 s on 4 vCPUs (AMD EPYC).", "Our DFT code, r²SCAN DFPT Γ-point phonons, permittivity and Born charges with their ground state (12 atoms, 60 k-points, further k-points of its own for the field's response): 15 s on 16 vCPUs (AMD EPYC).", "pydefect, finite-size charge corrections, 11 runs: 2 to 3 s each on 4 vCPUs (AMD EPYC), summing to 31 s.", "Our DFT code, r²SCAN relaxation of a supercell's atoms, to compare its spins, 2 runs (96 atoms, 1 k-point): 95 s (2 steps) and 5.6 min (spin-polarised, 4 steps) on 4 vCPUs (Intel Xeon).", "Its runs, timed or not, include those on the perfect crystal, and any on an element, but not those behind its hull of competing phases."]}}